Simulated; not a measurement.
{"step": "Rh(C2H4)2(Cp)* → Rh(C2H4)2* + (Cp)*", "covered_by": "NH*, 9 in the cell, or 5.7 a nm²", "abbreviations": {"Cp": "cyclopentadienyl, C5H5"}, "face": "Rh(111)", "about": "Part of a network of reactions for the thermal atomic layer deposition of Rh on itself. The slab was cut from the crystal at rev-vdW-DF2's lattice (a = 3.811 Å), and is 6.6 Å thick, with its lowest 50% of atoms held. In rev-vdW-DF2's tests of this slab with Cl, CO and an adatom, a finer k-mesh than the energies' moved an energy of adsorption by up to 0.01 eV (0.6%), a wider cell (where the site was the same) by 0.04 eV (2.1%), and more held layers by 0.06 eV (3.0%), where the percentages are of those energies' mean size. The clean slab has no moment in rev-vdW-DF2, but r²SCAN+rVV10 has a magnetic state that is 3 meV an atom lower, which isn't used.", "method": "Plane-wave PAW DFT in our DFT code. rev-vdW-DF2 made the structures and vibrations, from starts that learned potentials proposed, and r²SCAN+rVV10, optB88-vdW and RPBE are single points on those structures. optB88-vdW is close kin to rev-vdW-DF2, so their agreement shows little. RPBE has no dispersion, so it binds large fragments too weakly, to the slab and to each other. A star marks what is adsorbed. Energies are electronic, with no zero-point energy unless they say so. PET-MAD ran with D3 dispersion. The slab is Rh100, with its lowest 50 atoms held, in a cell of 1.57 nm² by 27.5 Å, with a dipole correction. Its k-mesh is 2×2 shifted for structures and 3×3 for energies, which are extrapolated from a Gaussian smearing of 0.2 eV. Each energy had a search for lower electronic states. rev-vdW-DF2's also tested for a magnet, and the other methods have spin only where it found one. In a bond or a structure the slab's atoms are marked (s) and the layer's (l), and z is from the slab's highest atom under the layer alone. Atoms count as bonded within 1.22 times the sum of their covalent radii plus 0.1 Å, and hollows of different stacking aren't told apart. Wavenumbers are with the slab held still, so by the reduced mass the stretch of a bond to one of its atoms is too low, by up to about half where that atom is much the lighter. The layer is held still too, so the stretch of a heavy atom's bond to one of its light atoms can be several times too low. The layer's copies are spectators, and whatever the equation names is added to them. Every structure has that same count, which stay whole on the slab but are arranged anew, and its energy is taken against the layer alone, as its own search arranged it, which needn't be the lowest way. What is added can squeeze the spectators into the rest of a small cell, which can cost more than on a wide face at this coverage. Only a metal atom that is added, bare or in a complex, may bond to spectators, and not if one of its ligands is their like. Any other bond to one counts as another species, and so as another step. Whether such a layer would form, or last at a process's temperature, isn't tested here. Each reactant and product is at its lowest found, in a cell of its own with the whole layer. But Rh(C2H4)2(Cp)* was sought by landing the free molecule, so a lower form may lie behind a barrier. A path may pass through such a form, and the values still count from the given one.", "the_layer_alone_in_rev-vdW-DF2": {"copies_by_their_bonds": {"N to 3 Rh": 9}}, "search": "The learned potential PET-MAD began 32 scans, tried tops in 64 further arrangements of the spectators, and refined the lowest. DFT tried 4 of its lowest paths, and a lower one may exist. Moves between sites, of the spectators too, are taken to be faster than the step.", "known_errors": ["Against 15 barriers of small molecules on Ru, Rh, Ir and NiAl, derived from measurements (three are those of functionals that match molecular beams, one of them RPBE), the mean absolute error was 0.41 eV (46% of the mean size) in rev-vdW-DF2, 0.50 (55%) in r²SCAN+rVV10, 0.35 (39%) in optB88-vdW and 0.16 (18%) in RPBE. On average rev-vdW-DF2 put the 7 from the gas 0.56 eV (77%) too low, the 5 splittings on the surface 0.29 eV (31%) too low and the 3 recombinations 0.28 eV (22%) too high. In rev-vdW-DF2, 29 differences between them of over 0.2 eV (0.87 on average) were 58% off, and 86% had the right sign. So rev-vdW-DF2 missed our pass mark (0.2 eV and 25%, with differences under 50% off and 85% right in sign). RPBE met it. Trends between faces are barely tested. No measured case had a halogen, a precursor or a large ligand, or was on Mo or a silicide.", "In all 26 whole reactions that were checked against tabulated enthalpies (of metal halides, carbonyls and RuO₄), all four methods put the way from the gaseous precursor to the film too far uphill, by a mean 1.6 to 1.9 eV a molecule (47% to 57% of the mean size). Their spread doesn't show this error, and how it's shared among the steps is unknown.", "That check is of clean faces. Among spectators only two values were checked, water's binding among O on Ru and CO's barrier to burning among O on Rh (with 0.44 of a layer, against the measured 0.5), and the mean absolute error was 0.18 eV (20% of the mean size) in rev-vdW-DF2, 0.33 (37%) in r²SCAN+rVV10, 0.18 (21%) in optB88-vdW and 0.27 (30%) in RPBE. These are too few for a pass.", "A lower arrangement may exist. A fragment that is no step's reactant has seldom had such a start.", "Of 161 random states and tops on covered faces, a search twice as long from another seed found one lower by over 0.1 eV for 29 (18%), by 1.12 eV at most, and only a higher one for 25. It found one for 1 of the 2 that had none.", "In 14 random cases with no spin in the narrower cells, VASP's r²SCAN+rVV10 gave the saddles' heights over their two ends within 0.008 eV of this program's on average (1.0% of their mean size), and 0.04 eV at worst."], "outcome": "On the lowest proposed path DFT couldn't converge this step's saddle, so the barrier is only an estimate, which may be too high or too low. The top is no stationary point: DFT relaxed it with its reacting coordinates held where PET-MAD's path was highest, and with springs on any other bond within the adsorbate that was about to part. Its distances from the slab were held too, as a first relaxation slid away from that point or was otherwise unsound. ", "in_rev-vdW-DF2": {"apart": {"Rh(C2H4)2(Cp)*": "it lies clear of the slab"}, "at_the_top": {"bonds_to_the_slab_Å": {"C14–Rh(s)": [2.2], "C16–Rh(s)": [2.2], "C18–Rh(s)": [2.19], "C20–Rh(s)": [2.17], "C22–Rh(s)": [2.13]}, "own_bonds_Å": {"Rh1–C2": 2.17, "Rh1–C5": 2.07, "C2–C5": 1.41, "Rh1–C8": 2.1, "Rh1–C11": 2.16, "C8–C11": 1.41, "C14–C16": 1.43, "C16–C18": 1.47, "C18–C20": 1.44, "C14–C22": 1.48, "C20–C22": 1.48}, "bader_charge_e": -0.26, "bader_charges_e": {"Rh1": 0.3, "C2": -0.12, "C5": -0.07, "C8": -0.09, "C11": -0.12, "C14": -0.08, "C16": -0.09, "C18": -0.11, "C20": -0.11, "C22": -0.08}, "work_function_eV": {"the_layer_alone": 3.68, "with_it": 3.58}, "moment_of_the_cell_μB": 0.8, "wavenumbers_cm-1": "23 27 50 53 72 84 93 131 143 145 165 179 312 366 368 378 382 408 452 576 591 598 641 706 733 750 758 759 795 798 816 837 847 857 870 881 914 935 954 965 975 1019 1037 1172 1180 1192 1193 1216 1241 1285 1321 1354 1412 1420 1477 1484 2924 2958 2982 2997 2999 3016 3030 3033 3047 3078 3082 3086 3099", "to_the_nearest_spectators_Å": ["H13–H(l) 2.01", "Rh1–H(l) 2.04", "H3–H(l) 2.40"]}}, "notes": ["Rh(C2H4)2(Cp)* is bound differently on the clean face (C to 1 Rh (×5)), so the two faces' values are of unlike states.", "The clean face's top is no saddle.", "In RPBE the reactant lies above the free molecule at this structure, so barriers and rates from that state mean little there."], "doubts": ["Some of these results are doubtful; see the notes after them."], "notes_on_the_results": {"doubts": ["The top has a moment, but r²SCAN+rVV10 would make the whole slab a magnet. So that method ran without spin, and its energy includes rev-vdW-DF2's change with spin, of -0.06 eV."]}, "run_times": ["a search for a fragment's layers with the learned potential PET-MAD (162 atoms): 2,649 s on 16 vCPUs (AMD EPYC).", "anneals by molecular dynamics, and relaxations with a learned potential, and not DFT (118 atoms): 111 s on one shared H100.", "relaxations with a learned potential, and not DFT (118 atoms): 1 s on one shared H100.", "rev-vdW-DF2 relaxation of a slab in our DFT code, 4 runs (118 atoms): 83 to 121 s each on 16 vCPUs (AMD EPYC).", "rev-vdW-DF2 single point on a slab in our DFT code, with a search for lower electronic states, 4 runs (118 to 141 atoms): 78 to 1,152 s each on 16 vCPUs (AMD EPYC, Intel Xeon).", "a search for a fragment's poses with the learned potential PET-MAD (123 atoms): 1,338 s on 16 vCPUs (AMD EPYC).", "a search for a step's saddles with the learned potential PET-MAD, 2 runs (123 to 141 atoms): 3,791 to 4,657 s each on 16 vCPUs (AMD EPYC, Intel Xeon).", "a search for a fragment's poses among spectators with the learned potential PET-MAD (141 atoms): 564 s on 16 vCPUs (AMD EPYC).", "a run of our DFT code that needed more memory (141 atoms): 27,668 s on 16 vCPUs (Intel Xeon).", "rev-vdW-DF2 search for a saddle and its ends in our DFT code, with the learned potential PET-MAD choosing the steps (141 atoms): 12,845 s on 32 vCPUs (AMD EPYC).", "r²SCAN+rVV10 single point on a slab in our DFT code, with a search for lower electronic states, 2 runs (118 to 141 atoms): 411 to 950 s each on 16 vCPUs (AMD EPYC, Intel Xeon).", "optB88-vdW single point on a slab in our DFT code, with a search for lower electronic states (118 atoms): 148 s on 16 vCPUs (AMD EPYC).", "RPBE single point on a slab in our DFT code, with a search for lower electronic states (118 atoms): 116 s on 16 vCPUs (AMD EPYC).", "rev-vdW-DF2 relaxation of a held top in our DFT code, with the learned potential PET-MAD choosing the steps (141 atoms): 695 s on 16 vCPUs (Intel Xeon).", "rev-vdW-DF2 single point on a slab in our DFT code, with a search for lower electronic states (141 atoms): 618 s on 32 vCPUs (Intel Xeon).", "optB88-vdW single point on a slab in our DFT code, with a search for lower electronic states (141 atoms): 384 s on 32 vCPUs (AMD EPYC).", "RPBE single point on a slab in our DFT code, with a search for lower electronic states (141 atoms): 531 s on 32 vCPUs (Intel Xeon).", "rev-vdW-DF2 force constants of an adsorbate by finite differences in our DFT code, 4 runs (141 atoms): 3,532 to 9,852 s each on 16 vCPUs (Intel Xeon)."]}